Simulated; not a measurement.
{"formula": "AgAuSe", "space_group": "C2/m", "property": "electric field gradients and quadrupole couplings", "method": {"name": "r²SCAN", "program": "dft", "known_error": "These runs use's own PAW data, which differ from the ground state's."}, "notes": ["The gradients are for atoms at rest. Vzz is the tensor's principal value of largest size. A coupling is the size of eQVzz/h, for the isotope's tabulated quadrupole moment Q (Stone, IAEA, INDC(NDS)-0833, 2021).", "Spin–orbit coupling is left out, which can move the gradients at and beside Au. In our tests it moved some heavy elements' by next to nothing, and Bi's in Bi₂Se₃ by over half.", "The remaining notes are on the crystal's structure and ground state.", "r²SCAN puts Cu's and Ag's filled d levels too high, so such a compound's gap is typically 0.6 to 1.1 eV too narrow, and can close."], "caution": "Some of these results are doubtful; see the notes after them.", "values": {"sites": {"Ag": {"Vzz_1e21_V_per_m2": 6.9, "asymmetry": 0.57}, "Au": {"Vzz_1e21_V_per_m2": -35.7, "asymmetry": 0.19, "Vzz_axis": "towards a neighbouring Se", "isotope": "197Au", "quadrupole_coupling_size_MHz": 472, "highest_NQR_line_MHz": 237}, "Se": {"Vzz_1e21_V_per_m2": -11.6, "asymmetry": 0.4}}}, "structure": {"cell": {"a": 7.725, "b": 6.711, "c": 5.434, "beta": 101.01}, "sites": [["Ag", "4i", 0.0539, 0, 0.2668], ["Au", "4e", 0.25, 0.25, 0], ["Se", "4i", 0.3005, 0, 0.6901]], "relaxed_in": "r²SCAN", "starting_structure": "a calculated one from the Alexandria database"}, "ground_state": {"method": "r²SCAN", "program": "dft", "energy_above_hull_meV_per_atom": 7, "magnetic_order": "none"}, "notes_on_the_results": {"notes": ["By Löwdin's projections in the DFT code, Au's d orbitals hold 9.69 electrons, and dxy + dx²−y² − (dxz + dyz)/2 − dz² is +0.21, with z along the axis of Vzz. These counts move charge from anions to cations, so they compare only between sites with like neighbours, and to about 0.03 electron. A positive imbalance makes Vzz more positive, but uneven p orbitals, which aren't counted, often outweigh it.", "The gradient at Au is less sure than the known error says. Those of linear gold(I) were 11 to 38% too small, and those of square-planar gold(III) up to 1.9 mm/s off, most of all where the measured one is near zero.", "At Ag and Se, a coarser mesh of k-points may change the gradient by up to a quarter, or by 0.04 × 10²¹ V/m² where it is small.", "The remaining notes are on the crystal's structure and ground state.", "Learned potentials relaxed some other structures of this formula and put them higher, and DFT didn't calculate them, so one may still be lower."]}, "run_times": {"this_property": ["r²SCAN single point with electric field gradients (6 atoms, 2,808 k-points): 38 s on 16 vCPUs (Intel Xeon).", "r²SCAN single point with electric field gradients on a coarser k-mesh as a check (6 atoms, 1,521 k-points): 62 s on 4 vCPUs (Intel Xeon).", "r²SCAN single point (6 atoms, 700 k-points): 42 s on 4 vCPUs (AMD EPYC).", "Together these used 17 vCPU-minutes."]}}